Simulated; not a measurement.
{"formula": "BaY2Si2O7F2", "space_group": "P-1", "property": "point defect", "of": {"defect": "P on Si's site", "site": ["Si", "2i", 0.372, 0.7516, 0.5656]}, "method": {"name": "r²SCAN supercell at one k-point, searched from several starting structures in PBEsol, corrected for its size, and set against HSE06's band edges", "program": "VASP 6.6.1, with our DFT code for the band edges and the permittivity, and pydefect 0.10.1 for the correction"}, "notes": ["The remaining notes are on the crystal's structure and ground state.", "The gap in r²SCAN is typically 20 to 30% too narrow, by our tests."], "caution": "Some of these results are doubtful; see the notes after them.", "structure": {"cell": {"a": 5.168, "b": 6.842, "c": 11.744, "alpha": 92.96, "beta": 102.14, "gamma": 111.48}, "sites": [["Ba", "2i", 0.094, 0.3803, 0.2497], ["Y", "2i", 0.1729, 0.2017, 0.624], ["Y", "2i", 0.3166, 0.1948, 0.9559], ["Si", "2i", 0.2722, 0.9321, 0.218], ["Si", "2i", 0.372, 0.7516, 0.5656], ["O", "2i", 0.0215, 0.2737, 0.7909], ["O", "2i", 0.1272, 0.8534, 0.5558], ["O", "2i", 0.1722, 0.0587, 0.1168], ["O", "2i", 0.2942, 0.554, 0.6399], ["O", "2i", 0.3171, 0.0689, 0.3476], ["O", "2i", 0.4253, 0.7027, 0.4395], ["O", "2i", 0.448, 0.1183, 0.7846], ["F", "2i", 0.2862, 0.8261, 0.9457], ["F", "2i", 0.346, 0.4817, 0.0705]], "relaxed_in": "r²SCAN", "starting_structure": "a measured one from the Crystallography Open Database"}, "values": {"host_band_gap_eV": 6.93, "stable_charges": null, "transition_levels": [{"charges": "+1/0", "above_valence_band_eV": null, "below_conduction_band_eV": null}, {"charges": "0/-1", "above_valence_band_eV": null, "below_conduction_band_eV": null}, {"charges": "-1/-3", "above_valence_band_eV": 5.83, "below_conduction_band_eV": 1.09}], "formation_energy_with_fermi_level_at_valence_band_top_eV": {"+1": -3.27, "0": null, "-1": 7.48, "-2": 13.34, "-3": 19.15}, "formation_energy_with_fermi_level_in_mid_gap_eV": 0.2, "growth_for_these_energies": {"favours_the_defect": "most", "chemical_potentials_from_elements_at_0_K_eV": {"P": -0.09, "Si": -1.59}, "in_equilibrium_with": ["solid Ba₄Y₃F₁₇ from the Materials Project", "solid Y₂SiO₅ from the Materials Project", "solid Ba₃P₁₄ from the Materials Project", "solid YPO₄ from the Materials Project", "solid Ba₅(PO₄)₃F from the Materials Project"]}, "unpaired_electrons": {"+1": 0, "0": 1, "-1": 0, "-3": 0}}, "ground_state": {"method": "r²SCAN", "program": "our DFT code", "energy_above_hull_meV_per_atom": 0, "magnetic_order": "none"}, "notes_on_the_results": {"notes": ["Charges from +1 to −3 were calculated, in a supercell of 84 atoms whose images lie 10.0 Å apart. There, at one mean-value k-point, away from Γ, VASP relaxed 25 defect structures with PBEsol, and then, with r²SCAN, the best at each charge that the defect held. A relaxation stops, often at its first step in the second functional, once it is predicted to gain under 4 meV more in the first or 8 meV in the second, and that gain is counted. One that runs out of steps may have up to 50 meV left. The size correction (after Kumagai and Oba) uses a static permittivity of 9.1 to 10.8 by axis. Of two sites it is on the one that is lowest at a charge of +1, by 0.14 eV in PBEsol. Its other charges were started only there, and on another site its levels may differ.", "Aligned by the mean electrostatic potential, HSE06's valence-band top lies 0.81 eV below r²SCAN's, and its conduction-band bottom 0.28 eV above r²SCAN's, whose gap is 5.84 eV with the supercell's settings. Unless it is said below, a deep level stays put while those edges move, so its depth changes by that edge's shift.", "The level (−1/−3) takes more than one electron at once, but there the charge −2 lies 0.02 eV higher, so near that a negative U isn't shown.", "At a charge of +1, it has 4 O at 1.51 to 1.60 Å, where Si had 4 O at 1.60 to 1.69 Å. At a charge of −1, it has 3 O at 1.59 to 1.70 Å, where Si had 4 O at 1.60 to 1.69 Å (of which 1 O is now 2.89 Å away), and one O atom has moved 1.4 Å away from the defect's site. At a charge of −3, it has 2 O at 1.67 to 1.73 Å, where Si had 4 O at 1.60 to 1.69 Å (of which 2 O are now 2.76 to 2.83 Å away), and lies 0.7 Å off the site, and one O atom has moved 1.6 Å away from the defect's site. At a charge of 0 the defect has the localised electron. 34% of its orbital is on one P, with 54% in all on four O nearby. The P's 4 bonds to O, of 1.51 to 1.60 Å, lengthen by between 0.03 and 0.63 Å.", "The following capture's numbers are only for information, and aren't settled, since the energy of one of its two charges isn't. At a charge of 0 the defect can capture a hole from the valence-band top, which frees 5.36 eV. The atoms then move, by 4.0 amu^½ Å in mass-weighted distance, and give 3.58 eV to phonons, so the emission peaks at 1.78 eV. Of that relaxation, 0.42 eV is the correction for the cell's size, mostly for the ions' polarisation beyond it. The motion and its forces are only those within the cell. By the forces that set off that motion, the phonons' mean energy is 53 meV, and so the Huang–Rhys factor is 67. That makes the band 1.03 eV wide at half its height in the cold, and 1.17 eV at 300 K. The two states' parabolas cross 0.22 eV up, which is the classical barrier to capture without light. Any error in HSE06's gap passes into these energies.", "At a charge of 0 the electron is loosely trapped. In our tests such ones came out up to 1.1 eV deeper than in HSE06, so that charge's energy and levels aren't settled.", "These numbers aren't settled, and are only for information. The charges that came out stable are +1, 0, −1 and −3. With the Fermi level at the valence-band top, the formation energy came out at 2.10 eV at a charge of 0. A localised carrier's energy is from an orbital of the distorted cell without it, and moves with its band edge from r²SCAN to HSE06. Counted from the valence-band top, the runs put the level (+1/0) at 5.36 eV and the level (0/−1) at 5.39 eV.", "F₂ and O₂ are taken as no richer than at 1000 K and 1 bar, and all else is at 0 K. With the Fermi level less than 3.27 eV above the valence-band top, or less than 0.55 eV below the conduction-band bottom, its energy is below zero, so it would form until it had pushed the Fermi level back.", "Only the nearest neighbours are listed, so longer bonds may be left out. HSE06 often makes so wide a gap too narrow, by a few tenths of an eV or, in the widest, by over 2 eV, so levels may lie further from one edge or both than is given, and one just inside the true gap may be missed. The edges' error also passes into the formation energies of charged states, and of those with a shallow or localised carrier."], "on_the_method": {"known_error": "Twenty donors' levels were 0.15 eV from measured ones on average, but the seven deeper than 0.1 eV were 0.4 off and the worst 1.4; formation energies were 0.5 eV off for Schottky and Frenkel pairs, nearly all in halides, and a like calculation of neutral oxygen vacancies was 0.8 eV off."}}, "run_times": {"this_property": ["Our DFT code, r²SCAN single point (28 atoms, 30 k-points): 21 s on 4 vCPUs (Intel Xeon Platinum 8488C).", "Our DFT code, HSE06 single point with band energies (28 atoms, 18 k-points, bands at 1 k-point): 2.9 min on 16 vCPUs (AMD EPYC).", "Our DFT code, r²SCAN single point with band energies (28 atoms, 72 k-points, bands at 4 k-points): 14 s on 16 vCPUs (AMD EPYC).", "Our DFT code, r²SCAN DFPT Γ-point phonons, permittivity and Born charges with their ground state (28 atoms, 30 k-points, further k-points of its own for the field's response): 90 s on 16 vCPUs (AMD EPYC).", "pydefect, finite-size charge corrections, 32 runs: 2 to 4 s each on 4 vCPUs, summing to 78 s.", "Its runs, timed or not, include those on the perfect crystal, and any on an element, but not those behind its hull of competing phases."]}}